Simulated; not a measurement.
{"material": "amorphous Zr₇₆Ba₁₇Ti₇ oxide", "nominal_atomic_percent": {"Ba": 6.01, "O": 64.66, "Ti": 2.47, "Zr": 26.86}, "how_its_cells_were_made": "The learned potential PET-MAD-S 1.6 cooled 6 melts of about 100 atoms (starting temperature 3800 to 4200 K) at 83 to 92 K/ps, with its pressure corrected to DFT's, to 45% of their starting temperature, and then to 300 K in a few ps. VASP, in r²SCAN+rVV10 without spin, then relaxed each glass's atoms and volume at 0 K. Springs kept the hot anions from pairing. So fast a quench leaves more disorder than a real glass has, and the composition may really crystallise or unmix.", "cell": "Number 2 of 6. One cell's values scatter about the glass's.", "atoms_in_the_cell": {"Ba": 6, "O": 66, "Ti": 3, "Zr": 27}, "structure": {"method": "A learned potential's quench, last relaxed in r²SCAN+rVV10 by our DFT code.", "cubic_cell_side_angstrom": 11.167, "positions_angstrom": {"Ba": [[4.16, 10.42, 3.9], [9.11, 5.01, 5.04], [9.83, 5.47, 9.31], [1.44, 6.9, 3.97], [9.2, 9.86, 10.1], [10.4, 1.53, 8.47]], "O": [[11.01, 1.67, 5.59], [10.63, 5.72, 2.48], [0.7, 4.28, 5.13], [0.04, 3.63, 8.08], [4.44, 0.44, 8.16], [10.56, 7.51, 5.24], [5.31, 3.03, 9.09], [8.73, 5.17, 0.89], [6.15, 9.66, 6.33], [4.17, 7.5, 4.45], [2.97, 6.11, 6.9], [5.87, 0.77, 2.39], [0.47, 10.31, 7.05], [2.41, 1.66, 4.54], [0.24, 0.85, 3.02], [3.27, 9.93, 10.39], [8.24, 6.97, 3.33], [2.63, 4.26, 9.15], [2.86, 10.77, 6.08], [10.41, 8.26, 2.67], [2.08, 3.74, 2.31], [6.43, 2.87, 0.7], [5.34, 6.48, 7.75], [5.46, 4.12, 6.33], [1.49, 9.69, 3.91], [4.84, 7.95, 10.42], [6.47, 6.86, 1.38], [2.69, 6.63, 10.39], [4.57, 8.62, 2.07], [6.67, 9.64, 0.2], [2.93, 6.24, 1.79], [10.3, 3.08, 2.69], [4.37, 4.25, 0.97], [8.16, 0.9, 0.26], [10.05, 8.0, 8.8], [7.13, 9.34, 3.4], [7.46, 4.02, 2.94], [8.34, 0.42, 6.64], [6.51, 6.95, 5.3], [4.3, 9.04, 8.17], [2.84, 2.38, 10.98], [7.9, 5.86, 7.48], [1.92, 0.73, 9.12], [3.13, 0.6, 1.74], [0.16, 0.24, 0.41], [2.89, 2.81, 7.01], [6.65, 5.48, 10.19], [4.7, 2.93, 3.23], [5.39, 5.51, 3.12], [8.04, 2.65, 5.15], [3.36, 4.65, 4.64], [8.33, 1.08, 3.08], [6.99, 8.61, 8.99], [0.5, 4.92, 0.11], [6.93, 0.18, 8.97], [0.31, 6.17, 7.35], [10.12, 10.35, 4.51], [8.73, 8.63, 6.44], [7.89, 3.18, 8.85], [8.81, 7.68, 0.24], [10.05, 2.81, 0.1], [5.08, 0.84, 10.78], [1.84, 8.36, 8.09], [5.54, 1.39, 5.33], [9.38, 10.39, 1.7], [1.66, 9.29, 1.11]], "Ti": [[3.72, 4.79, 2.72], [9.33, 6.91, 1.87], [10.32, 4.3, 1.23]], "Zr": [[6.49, 4.6, 8.22], [3.49, 7.23, 8.59], [6.89, 1.92, 10.12], [3.44, 2.3, 8.93], [2.14, 0.24, 0.05], [2.62, 10.28, 7.95], [9.1, 8.62, 4.45], [6.84, 7.44, 10.68], [1.05, 11.13, 5.24], [5.93, 7.54, 3.29], [4.48, 2.02, 1.24], [7.33, 10.64, 1.81], [2.44, 4.69, 11.12], [4.01, 2.77, 5.35], [6.33, 0.27, 6.94], [4.65, 5.99, 5.73], [9.23, 1.03, 5.01], [0.95, 2.84, 3.73], [9.84, 1.36, 1.46], [6.59, 4.79, 1.34], [6.75, 2.34, 3.64], [11.04, 8.15, 7.21], [1.41, 4.55, 7.09], [0.21, 10.02, 2.33], [7.04, 7.85, 7.09], [3.29, 8.09, 0.68], [5.32, 10.09, 9.77]]}}, "density": {"method": "The volume that VASP's r²SCAN+rVV10 gave after the learned potential's quench.", "known_error": "It was 4% from the measured density (root mean square) in 45 oxide glasses and dense films.", "g_per_cm3": 5.35}, "thermal_conductivity": {"method": "Calculated by the harmonic theory of Allen and Feldman, in r²SCAN+rVV10 without spin, by our plane-wave PAW DFT code. That relaxed the cell's atoms again at its volume, to 0.003 eV/Å, and found its force constants by perturbation theory, at 500 eV and Γ. They were interpolated to 4×4×4 wavevectors, with the long-ranged forces of the Born charges. A mode's diffusivity sums its couplings to the others by the heat flux, and we gave that sum's delta function a Gaussian's standard deviation of 1.1 meV, which is four spacings of the lower half of the modes. The modes have Bose–Einstein statistics, and the structure is frozen at every temperature. Anharmonicity, the long free paths of sound waves, any electrons' heat and a film's interfaces are left out.", "known_error": "It usually reads low, and it failed its check on films. For about 55 bulk oxide glasses at room temperature, it gave a median 0.8 of the measured value, and 0.65 to 1.1 for eight in ten. About a quarter of those were measured as diffusivities, which we multiplied by our own heat capacities. For 19 oxide and nitride films the median was 0.8 too, but that range was 0.5 to 1.6, and it predicted the changes between one laboratory's films no better than assuming none. In–Zn and In–Ga–Zn oxides read 0.45 to 0.75, and no oxide of Hf or Zr could be checked. Other temperatures are nearly unchecked, and the cold values can be much lower still, as Si₃N₄'s was at 100 K.", "at_300_k_w_per_m_k": 0.863, "along_x_y_and_z_at_300_k_w_per_m_k": [0.787, 0.949, 0.853], "by_temperature_w_per_m_k": {"100 K": 0.424, "150 K": 0.596, "200 K": 0.718, "250 K": 0.803, "300 K": 0.863, "400 K": 0.936, "500 K": 0.976, "600 K": 1.0}}, "dielectric_response": {"method": "Perturbation theory in r²SCAN+rVV10 by our DFT code, on a shifted 2×2×2 mesh, with the ions' part from the harmonic modes at Γ. One soft mode can dominate that part in a cell.", "known_error": "These weren't themselves checked against measurements. In 356 oxide cells both constants were a median 2% above those of a method in VASP, whose static constant erred by about 25% against measured oxides. That one was 1.6 to 1.8 times too high for five of nine films with much La or Zr, and only 0.4 to 0.6 of the four highest measured constants, those of Nb₂O₅, SrTa₂O₆, LaLuO₃ and a bismuth borate.", "electronic_dielectric_constant": 4.42, "static_dielectric_constant": 20.9, "mean_born_charges_e": {"Ba": 2.88, "O": -2.54, "Ti": 4.76, "Zr": 5.04}}, "run_times": ["r²SCAN+rVV10 relaxation, perturbation theory with a field and Allen–Feldman sums in our DFT code (102 atoms): 696 s on 16 vCPUs (AMD EPYC)."]}